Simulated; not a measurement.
{"formula": "NiIr2Pt", "space_group": "Pmm2", "property": "relaxed structure and formation energy", "method": {"name": "r²SCAN", "program": "dft", "known_error": "On magnetic metals in our tests, it missed measured formation enthalpies by 0.08 eV per atom and volumes by 2% on average. Its competing phases and elements may have used any of our builds. Put on one zero, their energies agreed within 0.13 meV per atom in nine of ten, but about one magnetic run in fifty ended in another state."}, "notes": ["A learned potential took the relaxation's first steps, and DFT finished it. No distortion of lower symmetry was looked for, except any that an order of spins or orbitals brings, so the crystal may be unstable against one.", "The values with spin–orbit coupling rest on a further run, with no atom moved and the spins started along c. All the others leave it out.", "The hull is built from a list of measured and predicted phases of these elements, in the same method. Most of those were relaxed by a learned potential and then loosely by DFT, which in a few left the potential's cell as it was.", "In our tests the cohesive energies of 22 transition metals missed by 0.4 eV per atom on average, and a compound carries its elements' errors in proportion.", "The states at the Fermi level are averaged over about 0.1 eV.", "A label such as Ir1 counts that element's sites, in the structure's order.", "The formation energy is relative to ferromagnetic fcc Ni, fcc Ir and fcc Pt.", "Our list of phases has no other structure of this formula, so none was compared."], "caution": "Some of these results are doubtful; see the notes after them.", "values": {"formation_energy_eV_per_atom": 0.007, "energy_above_hull_meV_per_atom": 72, "cohesive_energy_eV_per_atom": 6.14, "band_gap_eV": 0.0, "states_at_fermi_level_per_eV_per_atom": 1.16, "unenhanced_sommerfeld_coefficient_mJ_per_K2_per_mol_of_atoms": 2.73, "density_g_per_cm3": 19.38, "volume_Å3_per_atom": 13.67, "magnetic_order": "ferromagnetic", "kind_of_order_is_decided_in_this_method": false, "net_moment_μB_per_formula_unit": 0.71, "formation_energy_with_spin_orbit_eV_per_atom": 0.002, "band_gap_with_spin_orbit_eV": 0.0, "states_at_fermi_level_with_spin_orbit_per_eV_per_atom": 1.12, "dimensions_of_bonding": 3, "is_polar": true, "nearest_neighbours_Å": {"Ni–Ir": 2.59, "Ir–Pt": 2.63}, "neighbours": {"Ni": "6 Ir (1 at 2.59, 4 at 2.67 and 1 at 2.77 Å), 4 Pt at 2.66 Å and 2 Ni at 2.71 Å [cuboctahedron]", "Ir1": "2 Ni at 2.59 and 2.77 Å, 6 Ir (4 at 2.64 and 2 at 2.71 Å) and 4 Pt at 2.74 Å [cuboctahedron]", "Ir2": "2 Pt at 2.63 and 2.73 Å, 6 Ir (4 at 2.64 and 2 at 2.71 Å) and 4 Ni at 2.67 Å [cuboctahedron]", "Pt": "6 Ir (1 at 2.63, 1 at 2.73 and 4 at 2.74 Å), 4 Ni at 2.66 Å and 2 Pt at 2.71 Å [cuboctahedron]"}, "lowest_mixture_of_other_formulas": [{"formula": "NiPt", "space_group": "P4/mmm", "share_of_atoms": 0.5, "formation_energy_eV_per_atom": -0.132, "structure_is_from": "the Materials Project"}, {"formula": "Ir", "share_of_atoms": 0.5}], "energy_above_that_mixture_meV_per_atom": 72}, "structure": {"cell": {"a": 2.714, "b": 3.76, "c": 5.36}, "sites": [["Ni", "1a", 0, 0, 0], ["Ir", "1a", 0, 0, 0.4828], ["Ir", "1d", 0.5, 0.5, 0.2462], ["Pt", "1d", 0.5, 0.5, 0.7556]], "relaxed_in": "r²SCAN", "before_relaxation": {"source": "a calculated one from the Alexandria database", "space_group": "Pmm2", "cell": {"a": 2.738, "b": 3.774, "c": 5.43}, "sites": [["Ni", "1a", 0, 0, 0], ["Ir", "1a", 0, 0, 0.4813], ["Ir", "1d", 0.5, 0.5, 0.2458], ["Pt", "1d", 0.5, 0.5, 0.7551]]}}, "notes_on_the_results": {"notes": ["The magnetic order is undecided, since the lowest states are too close to rank with confidence. DFT often gives a metal weak moments that the real one lacks, so this one's may not be real."]}, "run_times": {"relaxation_and_ground_state": ["The learned potential PET-OMat, first guess at the structure, which DFT may not use (4 atoms): 9 s on 4 vCPUs (AMD EPYC).", "r²SCAN single point, 15 runs: from 7 s (4 atoms, 144 k-points, spin-polarised) to 43 s (8 atoms, 280 k-points, spin-polarised, light settings) on 4 vCPUs (Intel Xeon), summing to 4.8 min.", "r²SCAN single point, 2 runs (spin-polarised): 18 s (16 atoms, 192 k-points, light settings) and 32 s (8 atoms, 1,960 k-points) on 16 vCPUs (AMD EPYC).", "r²SCAN relaxation, 5 runs: from 13 s (4 atoms, 700 k-points, spin-polarised, 6 steps) to 77 s (4 atoms, 3,744 k-points, spin-polarised, 5 steps) on 16 vCPUs, summing to 4.1 min.", "r²SCAN relaxation (4 atoms, 700 k-points, 5 steps): 15 s on 4 vCPUs (Intel Xeon).", "r²SCAN single point with band energies (4 atoms, 3,920 k-points, bands at 615 k-points, spin-polarised): 24 s on 16 vCPUs (AMD EPYC).", "r²SCAN single point with density of states (4 atoms, 2,592 k-points, spin-polarised): 21 s on 16 vCPUs (AMD EPYC).", "r²SCAN+SOC single point with density of states (4 atoms, 2,592 k-points): 49 s on 16 vCPUs (AMD EPYC).", "Together these used 2.1 vCPU-hours."]}}